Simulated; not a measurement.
{"formula": "CsI", "space_group": "Pm-3m", "property": "relaxed structure and ground state", "method": {"name": "r²SCAN", "program": "ABINIT 10.8.3", "in_general": "The crystal is relaxed with density functional theory in ABINIT, a plane-wave PAW code, using r²SCAN, a meta-GGA functional, with spin. DFT starts from a learned potential's guess (PET-MAD or PET-OMat) where that lies near the starting structure, and from the starting structure too where the guess goes far. A few collinear magnetic orders are tried wherever a moment survives, and the relaxation keeps the starting symmetry unless such an order lowers it. All this is at 0 K, for perfectly ordered crystals, without zero-point energy, spin–orbit coupling, a Hubbard U or long-range dispersion forces. ABINIT's PAW files are the JTH set, which was made with PBE.", "caveats": ["Spin–orbit coupling, which is left out, may narrow this gap. In our tests on 207 iodides, pooled over methods from PBE and r²SCAN to hybrids and G₀W₀, it took 0.2 eV off the gap in the median, and up to 0.5."]}, "structure": {"cell": {"a": 4.617}, "sites": [["Cs", "1a", 0, 0, 0], ["I", "1b", 0.5, 0.5, 0.5]], "relaxed_in": "r²SCAN", "starting_structure": "a measured one from the Crystallography Open Database", "before_relaxation": {"space_group": "Pm-3m", "cell": {"a": 4.567}, "sites": [["Cs", "1a", 0, 0, 0], ["I", "1b", 0.5, 0.5, 0.5]]}}, "values": {"volume_Å3_per_atom": 49.2, "density_g_per_cm3": 4.38, "formation_energy_eV_per_atom": -1.778, "band_gap_eV": 4.48, "least_direct_gap_eV": 4.57, "magnetic_order": "none"}, "measured": ["Measured at an unlisted temperature: a = 4.567 Å (Wyckoff, Crystal Structures, volume 1, 1963; COD 9008790). The relaxed volume is 3.3% larger."], "notes_on_the_results": {"notes": ["Relaxed CsI: space group Pm-3m, 2 atoms in the primitive cell, 49.20 Å³ per atom, 4.38 g/cm³", "Neighbours: Cs has 8 I at 4.00 Å [CsI₈ cube]. I has 8 Cs at 4.00 Å.", "Formation energy: −1.778 eV per atom, from bcc Cs (space group Im-3m) and solid I₂ (space group Cmce).", "Magnetism: no moments survive from a start with parallel spins.", "Band gap (r²SCAN): 4.48 eV, indirect, from M to Γ. The least direct gap is 4.57 eV, at Γ. Spin–orbit coupling, which is left out, may narrow this gap. In our tests on 207 iodides, pooled over methods from PBE and r²SCAN to hybrids and G₀W₀, it took 0.2 eV off the gap in the median, and up to 0.5."]}, "run_times": {"this_calculation": ["ABINIT, r²SCAN single point (2 atoms, 54 k-points, spin-polarised, light settings): 32 s on 16 vCPUs (AMD EPYC).", "The learned potential PET-OMat, finite-difference Hessian to precondition DFT's relaxation, 2 runs (2 atoms): 7 s each on 4 vCPUs.", "ABINIT, r²SCAN relaxation, 2 runs (2 atoms, 3 steps): 80 s (54 k-points) and 91 s (256 k-points) on 16 vCPUs (AMD EPYC).", "ABINIT, r²SCAN single point with band energies (2 atoms, 5×5×5 k-mesh, bands at 71 k-points): 43 s on 16 vCPUs (AMD EPYC).", "Together these used 67 vCPU-minutes."]}}